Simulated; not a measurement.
{"property": "binding of a point defect to a dislocation", "host": "BAs", "host_structure": "zinc-blende", "dislocation": "30° Shockley partial", "burgers_vector": "1/6⟨112⟩, 1.95 Å long", "line": "⟨110⟩", "glide_plane": "{111}", "core": "As core", "form": "glide set, with its core atoms paired along the line", "defect": "Ni in place of B", "series": ["Substitutes for B, and its vacancy, at the 30° Shockley partial (As core) in BAs, by defect", "Ni in place of B at the dislocations of BAs, by dislocation"], "definition": "The defect's energy in the perfect crystal less that at its best place found at the core, each over the same cell without it, so that a positive value means attraction. The defect is defined by the atoms added and removed, and may take any shape. The main value has the Fermi level at the middle of each method's own gap, and on each side the charge that HSE06 makes stable there, among those found. The cores' own bands keep their filling.", "cell": "A periodic cell of 576 atoms, 13.5 Å long along the line, has two straight dislocations of opposite sign, joined by a ribbon of intrinsic stacking fault. Each lies 16 Å from the nearest other, and the cell was strained to cancel its mean stress, except along the line. The two cores are chemically unlike, and can carry opposite charges, which shifts each one's electrostatic potential. One dislocation takes the defect.", "method": "Plane-wave PAW DFT in our DFT code, at 0 K, with no vibrations or spin–orbit coupling. Every run has a cutoff of 330 eV (the middle of its fade, and below the program's default for many elements), with our DFT code's larger frozen core for As, and Gaussian smearing of 0.01 eV. r²SCAN relaxed the structures, at its own lattice. The values in HSE06 and a dielectric-dependent r²SCAN hybrid (10.7% exact exchange, which is 1/ε∞ in r²SCAN) are single points on those. Each supercell's energy follows our DFT code's search for lower electronic states, magnetic ones included. The reference is a perfect supercell of 576 atoms with the same length along the line. Forces are under 0.02 eV/Å, at the k-point (¼, ¼, ¼). Charged cells have Kumagai and Oba's correction, with r²SCAN's static permittivity (a mean of 9.4), and the two cells are aligned by the potential at the atoms farthest from the cores. A charge counts only where our own test finds its carriers bound to the defect, and not spread through the cell or along a core. A carrier that only a hybrid's own relaxation would trap is missed.", "search": "At the core the learned potential PET-OMat made 68 relaxations, from unlike sites and from random leaps. At each charge of the main search another learned potential relaxed 48 starts. DFT relaxed 16 structures: the lowest of those and some sites picked for their strain or bonding, and at other charges its own lowest and some with a bond opened. The perfect crystal was searched likewise, with 8 in DFT.", "known_errors": "This kind of calculation missed its small check against measurements. In Si, r²SCAN binds neutral O 44% and neutral B 90% more strongly than measured, and neutral Au 53% more weakly, though measurements average over sites. A weaker check of sites, mostly against images of nitride alloys, passed with 9 of 10: in eight cases in GaN, AlN and diamond (four from one experiment) r²SCAN puts the solute on the observed side of the core, as its size alone would, and in GaN it picks the dislocation that gathers more Al, but not the one that gathers more Mg. Binding energies in other hosts, and the charge levels, are unchecked. In 15 repeats, a cell with 1.8 times the atoms changed r²SCAN's binding by 0.025 eV (3%) on average, and by up to 0.08 eV (20%) for a charged dopant in GaAs. In 5, a longer line changed it by 0.016 eV (1%) on average. In 29 random cases, two searches from different seeds, one twice as wide and neither with exchanges of atoms, gave main values within 0.05 eV in 25. For a vacancy and an interstitial in SiC they differed by 0.6 and 0.7 eV (19 and 66%). In 6 cases the energy at some charge differed by over 0.1 eV, so the other charges and the levels are less sure. On 67 bindings in 14 semiconductors, r²SCAN in VASP differed by 0.024 eV (2%) on average, and at most by 0.18 eV (43%), for Cu in InP. That leaves out five in which VASP ended in another spin state, and those in which it gave no value. In 58 tests of r²SCAN, PBEsol and RPBE on small cells, these settings gave forces within 0.5% of those at 600 eV with the default cores.", "doubts": ["A charged defect's binding here includes the electrostatic potential of a charged line, which depends on the distance to the other core, and in a real crystal on its screening.", "Some of these results are doubtful; see the notes after them."], "charge": {"at_the_core": -1, "in_the_perfect_crystal": -1}, "binding_energy_eV": {"r²SCAN": 1.91, "HSE06": 1.85, "dielectric-dependent r²SCAN hybrid": 1.82}, "agreement": "All find attraction. They span 0.09 eV, or 5% of their mean size.", "by_charge": {"+2": {"r²SCAN at the core": "not calculated", "r²SCAN in the perfect crystal": "4 As at 2.21–2.22 Å, 1.0 μB, and metastable, as freeing carriers to a band gains 0.23 eV"}, "+1": {"r²SCAN at the core": "leaves holes in a band", "r²SCAN in the perfect crystal": "4 As at 2.22–2.23 Å, 2.0 μB"}, "0": {"r²SCAN at the core": "4 As at 2.22–2.30 Å, 1.0 μB, and metastable, as freeing carriers to a band gains 0.11 eV", "r²SCAN in the perfect crystal": "4 As at 2.22 Å, 3.0 μB"}, "−1": {"r²SCAN at the core": "4 As at 2.18–2.23 Å, 0.0 μB", "r²SCAN in the perfect crystal": "4 As at 2.19–2.23 Å, 2.0 μB", "binding_eV": {"r²SCAN": 1.91, "HSE06": 1.85}}, "−2": {"r²SCAN at the core": "4 As at 2.16–2.24 Å, 1.0 μB, but not stable while the clean core is neutral, so the core itself may hold these carriers", "r²SCAN in the perfect crystal": "4 As at 2.18–2.21 Å, 1.0 μB"}}, "charge_levels": {"about": "Transitions between the charges that count, in eV above the perfect crystal's valence edge, so with no shallow, hydrogen-like ones. HSE06 has only the charges that r²SCAN makes stable, or nearly so, in or near its gap, at the core or in the crystal. The core's are given only within the window in which the clean core stays neutral, as judged by the clean array's bands and by opening a bond to trap two carriers.", "r²SCAN": {"crystal's_gap": 1.4, "in_the_perfect_crystal": {"0/−1": 0.56, "−1/−2": 1.37}, "window": [0.11, 0.7], "at_the_core": "none found", "binding_eV_with_the_Fermi_level_at_the_window's_ends": [1.46, 1.91]}, "HSE06": {"crystal's_gap": 1.84, "in_the_perfect_crystal": {"0/−1": 0.59, "−1/−2": 1.64}, "window": [0.12, 1.16], "at_the_core": "none found", "binding_eV_with_the_Fermi_level_at_the_window's_ends": [1.38, 1.85]}}, "by_place": {"about": "r²SCAN's binding at each unlike place that it relaxed, with the charge 0 there and in the perfect crystal. It leaves out 2 where the defect didn't hold that charge or the other dislocation changed, which may be lower.", "columns": ["x from the core's middle (Å)", "y", "the clean site's volume (% over the crystal's)", "nearest atoms", "binding (eV)"], "rows": [[0.3, 2.6, 6.0, "4 As at 2.22–2.30 Å, with 1 μB, for 3 in the crystal", 1.24], [0.3, 2.6, 6.9, "4 As at 2.23–2.30 Å, with 1 μB, for 3 in the crystal", 1.21], [-6.9, -8.3, 0.0, "4 As at 2.22 Å", 0.0, "between the dislocations"], [0.8, -5.8, -3.1, "4 As at 2.17–2.22 Å, with 1 μB, for 3 in the crystal", -0.12]]}, "structures_in_r²SCAN": {"about": "Of the main states. Atoms are given in Å from the guest, with z along the line, and at the core y normal to {111}. The crystal's nearest neighbours are 2.07 Å apart. A Löwdin charge depends on its basis, and suits only a comparison of the two places.", "clean_core": {"period_ang": 6.77, "in_6.77_ang_of_line": {"rings_of_3_4_5_or_7_atoms": {"5": 3}, "atoms_without_their_four_usual_neighbours": {"As bonded to 1 As and 3 B": 2}}, "shortest_and_longest_bonds_ang": {"B–As": [2.01, 2.19], "As–As": [2.6, 2.6]}, "least_and_greatest_bond_angle_deg": [93, 125]}, "at_the_core": {"ang_from_the_core's_middle": 1.8, "side": "level with its middle", "clean_site's_Voronoi_volume_percent_over_the_crystal's": 6.4, "clean_site's_neighbours": {"As": 4}, "electron's_potential_energy_at_the_clean_site_over_the_far_atoms'_eV": -0.56, "nearest_atoms": "4 As at 2.18–2.23 Å", "ang_off_its_site": 0.09, "host_atoms_that_moved_over_0.3_bonds": 0, "Lowdin_charge_e": 0.52, "moment_added_to_the_cell_muB": 0.0, "charge_correction_eV": 0.09, "atoms": ["Ni 0.00 0.00 0.00", "As 1.82 -0.88 -0.81", "As 0.36 2.08 0.60", "As -1.11 -0.73 1.77", "As -1.11 -0.92 -1.70", "B -0.72 2.64 -1.20", "B -0.08 -0.12 -3.31", "B -2.96 -0.09 -1.54", "B 1.75 -2.91 -0.34", "B -1.14 -2.84 1.61", "B -0.14 -0.04 3.50", "As 0.22 1.94 -2.92", "B -3.00 -0.05 1.88", "As -0.20 -3.56 -0.14", "B -0.74 2.77 2.16", "As -2.74 1.99 -1.33", "B 2.33 2.71 0.77", "B -1.17 -2.95 -1.83", "B 3.64 -0.08 -0.62"]}, "in_the_perfect_crystal": {"nearest_atoms": "4 As at 2.19–2.23 Å", "ang_off_its_site": 0.13, "host_atoms_that_moved_over_0.3_bonds": 0, "Lowdin_charge_e": 0.68, "moment_added_to_the_cell_muB": 2.0, "guest's_Hirshfeld_moment_muB": 1.02, "charge_correction_eV": 0.09, "atoms": ["Ni 0.00 0.00 0.00", "As 1.00 -0.91 1.73", "As -0.09 2.19 -0.15", "As 0.96 -0.81 -1.84", "As -2.08 -0.81 -0.10", "B -0.03 -0.11 3.32", "B -1.04 2.73 1.59", "B 1.90 2.73 -0.11", "B 2.90 -0.11 1.63", "B -3.00 -0.09 1.60", "B 2.89 -0.10 -1.80", "B -1.05 2.77 -1.83", "B -0.04 -0.09 -3.48", "B -3.00 -0.09 -1.78", "B 0.96 -2.93 1.66", "B -2.02 -2.86 -0.09", "B 0.94 -2.87 -1.80"]}}, "notes_on_the_results": {"doubts": ["In r²SCAN the clean cell would itself take up charge at that Fermi level, so the neutral line isn't the true reference there."]}, "run_times": ["r²SCAN relaxation of the host alone in the dipole's cell, with a search for lower electronic states, in our DFT code (576 atoms): 33 s on one H100.", "a search of a defect's sites and shapes, with the learned potential PET-OMat, 2 runs (576 atoms): 203 to 324 s each on 16 vCPUs (AMD EPYC 9755).", "r²SCAN relaxation of the defect in the dipole's cell, with a search for lower electronic states, in our DFT code, 16 runs (576 atoms): 34 to 50 s each on one H100.", "relaxations with a learned potential, and not DFT, 9 runs (576 atoms): 4 to 11 s each on one shared H100.", "r²SCAN relaxation of the host after the guest has left, in the dipole's cell, with a search for lower electronic states, in our DFT code, 2 runs (576 atoms): 21 s each on one H100.", "HSE06 single point of the defect in the dipole's cell, with a search for lower electronic states, in our DFT code, 3 runs (576 atoms): 72 to 93 s each on one H100.", "HSE06 single point of the host alone in the dipole's cell, with a search for lower electronic states, in our DFT code (576 atoms): 39 s on one H100.", "r²SCAN relaxation of carriers that the clean core traps, in the dipole's cell, with a search for lower electronic states, in our DFT code, 2 runs (576 atoms): 25 to 28 s each on one H100.", "HSE06 single point of carriers that the clean core traps, in the dipole's cell, with a search for lower electronic states, in our DFT code (576 atoms): 38 s on one H100.", "dielectric-dependent r²SCAN hybrid single point of the defect in the dipole's cell, with a search for lower electronic states, in our DFT code (576 atoms): 94 s on one H100.", "dielectric-dependent r²SCAN hybrid single point of the host alone in the dipole's cell, with a search for lower electronic states, in our DFT code (576 atoms): 48 s on one H100.", "r²SCAN relaxation of the host alone in the perfect supercell, with a search for lower electronic states, in our DFT code (576 atoms): 20 s on one H100.", "r²SCAN relaxation of the defect in the perfect supercell, with a search for lower electronic states, in our DFT code, 8 runs (576 atoms): 37 to 64 s each on one H100.", "HSE06 single point of the defect in the perfect supercell, with a search for lower electronic states, in our DFT code, 5 runs (576 atoms): 53 to 102 s each on one H100.", "HSE06 single point of the host alone in the perfect supercell, with a search for lower electronic states, in our DFT code (576 atoms): 38 s on one H100.", "dielectric-dependent r²SCAN hybrid single point of the defect in the perfect supercell, with a search for lower electronic states, in our DFT code (576 atoms): 136 s on one H100.", "dielectric-dependent r²SCAN hybrid single point of the host alone in the perfect supercell, with a search for lower electronic states, in our DFT code (576 atoms): 47 s on one H100."]}